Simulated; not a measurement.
{"formula": "CO2", "space_group": "P4_2/mnm", "property": "effective masses", "method": {"name": "r²SCAN+rVV10 without spin–orbit coupling or phonons, as the bare bands' conductivity masses, averaged over each edge's carriers at 300 K", "program": "The DFT code and BoltzTraP2 26.3.1"}, "notes": ["A carrier's mass is the harmonic mean over directions.", "The distance to the next band is the least at one k-point, among the states within 0.1 eV of the edge.", "Values are capped at 50 mₑ. A heavier mass is only rough, and the interpolation's noise can make it far too light.", "The remaining notes are on the crystal's structure and ground state.", "In a crystal of molecules, the gap in r²SCAN+rVV10 was typically 35 to 45% narrower than by G₀W₀ in our tests."], "caution": "Some of these results are doubtful; see the notes after them.", "values": {"electron_mass_mₑ": 0.7, "electron_masses_by_direction_mₑ": {"in the ab plane": 0.64, "along c": 0.87}, "electron_density_of_states_mass_mₑ": 0.71, "effective_density_of_conduction_states_at_300_K_per_cm3": 1.5e+19, "conduction_bottom_at": "Γ", "distance_to_the_next_conduction_band_eV": 0.94, "hole_mass_mₑ": 3.0, "hole_masses_by_direction_mₑ": {"in the ab plane": 2.0, "along c": "over 50"}, "hole_density_of_states_mass_mₑ": 11, "effective_density_of_valence_states_at_300_K_per_cm3": 9.4e+20, "valence_top_at": "A", "distance_to_the_next_valence_band_eV": 0.0}, "structure": {"cell": {"a": 4.193, "c": 4.605}, "sites": [["C", "2a", 0, 0, 0], ["O", "4f", 0.1957, 0.1957, 0]], "relaxed_in": "r²SCAN+rVV10", "starting_structure": "a calculated one from the Open Quantum Materials Database"}, "ground_state": {"method": "r²SCAN+rVV10", "program": "dft", "energy_above_hull_meV_per_atom": 9, "magnetic_order": "none"}, "notes_on_the_results": {"notes": ["Holes, whose edge lies at A: 2.03 mₑ in the ab plane and 420 along c, with a harmonic mean of 3.03. Their density-of-states mass, with all bands and valleys, is 11.2 mₑ. Two bands meet at the edge.", "The remaining notes are on the crystal's structure and ground state.", "The crystal's relaxation began in space group Pnnm with 6 atoms in the primitive cell, and ended within 0.03 Å of the higher symmetry of space group P4_2/mnm.", "The crystal lies 9 meV per atom above another structure of this formula, a measured one (COD 9007643) in space group Pa-3."], "on_the_method": {"known_error": "We have no test on crystals of molecules or on bands as narrow as its holes', whose masses depend strongly on the functional, and whose real carriers often hop as small polarons."}}, "run_times": {"this_property": ["r²SCAN+rVV10 single point with band energies, 4 runs (6 atoms, 120 k-points): from 3 s (bands at 1 k-point) to 7 s (bands at 291 k-points) on 4 vCPUs (AMD EPYC), summing to 19 s.", "r²SCAN+rVV10 single point with band energies, 2 runs (6 atoms, 120 k-points, bands at 320 k-points): 2 s each on 16 vCPUs (AMD EPYC).", "BoltzTraP2, band interpolation and Boltzmann transport (6 atoms, 3 bands, 616 irreducible k-points): 9 s on 4 vCPUs (AMD EPYC).", "Together these used 2.9 vCPU-minutes."]}}